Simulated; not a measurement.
{"formula": "Al3BC3", "space_group": "P6_3cm", "property": "point defect", "of": {"defect": "Mg on Al's site", "site": ["Al", "6c", 0.3474, 0, 0.8894]}, "method": {"name": "DD-RSH-CAM supercell at one k-point, with the atoms held where r²SCAN left them after a search in PBEsol, and corrected for its size", "program": "VASP 6.6.1, with our DFT code for the band gap and the permittivities, and pydefect 0.10.1 for the correction", "known_error": "Four deep acceptors' levels were 0.4 to 1.2 eV deeper than measured."}, "notes": ["The remaining notes are on the crystal's structure and ground state.", "The gap in r²SCAN is typically 20 to 30% too narrow, by our tests."], "caution": "Some of these results are doubtful; see the notes after them.", "values": {"stable_charges": null, "transition_levels": null}, "structure": {"cell": {"a": 5.901, "c": 15.854}, "sites": [["Al", "2a", 0, 0, 0], ["Al", "4b", "1/3", "2/3", 0.0288], ["Al", "6c", 0.3201, 0, 0.1442], ["Al", "6c", 0.3474, 0, 0.8894], ["B", "2a", 0, 0, 0.2767], ["B", "4b", "1/3", "2/3", 0.2608], ["C", "2a", 0, 0, 0.186], ["C", "2a", 0, 0, 0.3665], ["C", "4b", "1/3", "2/3", 0.1702], ["C", "4b", "1/3", "2/3", 0.3512], ["C", "6c", 0.3331, 0, 0.0169]], "relaxed_in": "r²SCAN", "starting_structure": "a calculated one from the Alexandria database"}, "ground_state": {"method": "r²SCAN", "program": "our DFT code", "energy_above_hull_meV_per_atom": 0, "magnetic_order": "none"}, "notes_on_the_results": {"notes": ["Charges from +1 to −1 were calculated, in a supercell of 126 atoms whose images lie 10.2 Å apart. There, at one mean-value k-point, away from Γ, VASP relaxed nine defect structures with PBEsol, and then, with r²SCAN, the best at each charge that the defect held. A relaxation stops, often at its first step in the second functional, once it is predicted to gain under 4 meV more in the first or 8 meV in the second, and that gain is counted. One that runs out of steps may have up to 50 meV left. The size correction (after Kumagai and Oba) uses a static permittivity of 8.8 to 16.7 by axis. Of three sites it is on the one that is lowest at a charge of −1, by 0.56 and 0.66 eV in PBEsol. Its other charges were started only there, and on another site its levels may differ. Of the four sites that Al has, only three were calculated.", "VASP then ran DD-RSH-CAM on three of the defect's structures and on the perfect cell, with the atoms held. Those are the states that were stable in r²SCAN or might become so, and the hybrid hasn't tested any other charge. The valence-band top is the perfect cell's highest level, moved by r²SCAN's step from its k-point to the true top, and the gap of 2.9 eV is DD-RSH-CAM's by our DFT code. DD-RSH-CAM's share of exact exchange falls from 100% at short range to 16% at long range, which is the inverse of the crystal's electronic permittivity, and is half way between at 0.4 Å.", "Its levels in DD-RSH-CAM aren't settled, since at a charge of 0 a carrier has a wide orbital, which in so small a cell gains up to 0.3 eV too much by exchange with itself.", "Counting from the valence-band top, the study from r²SCAN's energies, in HSE06's gap of 2.6 eV, has (0/−1) not settled.", "These further numbers aren't settled. By DD-RSH-CAM's own states, at +1, 0 and −1, (0/−1) lies 0.46 eV above the valence-band top. The energy of a hole in a wide orbital depends on the cell. At its one k-point, the perfect crystal's highest filled level lies 0.22 eV below the valence-band top, and the hole gains up to 0.26 eV by exchange with itself."]}, "run_times": {"this_property": ["Our DFT code, r²SCAN DFPT permittivity and Born charges with their ground state (42 atoms, 50 k-points, further k-points of its own for the field's response): 35 s on 16 vCPUs (AMD EPYC).", "Our DFT code, RPA@r²SCAN dielectric matrix at one q-point with its ground state (42 atoms, 4 k-points, 1,994 empty bands, 150 eV screening cutoff): 96 s on 16 vCPUs (Intel Xeon).", "Our DFT code, DD-RSH-CAM single point (42 atoms, 32 k-points): 88 s on 16 vCPUs (Intel Xeon).", "Our DFT code, DD-RSH-CAM's screened stand-in single point with band energies (42 atoms, 32 k-points, bands at 1 k-point): 2.9 min on 16 vCPUs (Intel Xeon).", "Our DFT code, r²SCAN single point (42 atoms, 32 k-points): 20 s on 4 vCPUs (Intel Xeon).", "Our DFT code, HSE06 single point with band energies (42 atoms, 32 k-points, bands at 1 k-point): 2.8 min on 16 vCPUs (Intel Xeon).", "Our DFT code, r²SCAN single point with band energies (42 atoms, 50 k-points, bands at 4 k-points): 18 s on 16 vCPUs (Intel Xeon).", "Our DFT code, r²SCAN DFPT Γ-point phonons, permittivity and Born charges with their ground state (42 atoms, 50 k-points, further k-points of its own for the field's response): 4.0 min on 16 vCPUs (Intel Xeon).", "pydefect, finite-size charge corrections, 15 runs: 2 to 8 s each on 4 vCPUs (AMD EPYC), summing to 69 s.", "Its runs, timed or not, include those on the perfect crystal, and the semilocal search for the defect's structures."]}}